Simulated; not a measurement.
{"formula": "CaMnCoGe2", "space_group": "I-4m2", "property": "band gap", "method": {"name": "HSE06, without phonons or spin–orbit coupling", "program": "dft", "known_error": "In our tests HSE06 closed several narrow gaps, of up to 0.3 eV, and an optical one of 0.75 eV. A zero can also be false where the real crystal has a lower symmetry."}, "notes": ["The remaining notes are on the crystal's structure and ground state.", "r²SCAN puts the magnetic metals Cr, Fe and Co too low in energy beside many of their compounds, so one that has been made can seem unstable, most of all where that element is among its competing phases.", "r²SCAN can give a metal moments that are too large, or that the real one lacks, and can choose the wrong order."], "values": {"band_gap_eV": 0.0}, "structure": {"cell": {"a": 4.064, "c": 10.492}, "sites": [["Ca", "2a", 0, 0, 0], ["Mn", "2c", 0, 0.5, 0.25], ["Co", "2d", 0, 0.5, 0.75], ["Ge", "4e", 0, 0, 0.376]], "relaxed_in": "r²SCAN", "starting_structure": "a calculated one from the Alexandria database"}, "ground_state": {"method": "r²SCAN", "program": "dft", "energy_above_hull_meV_per_atom": 48, "band_gap_eV": 0.0, "magnetic_order": "ferrimagnetic"}, "notes_on_the_results": {"notes": ["Neither spin has a gap at the Fermi level in HSE06."]}, "run_times": {"this_property": ["HSE06 single point with band energies (5 atoms, 243 k-points, bands at 9 k-points, spin-polarised): 41 s on 16 vCPUs (AMD EPYC).", "HSE06 single point (5 atoms, 243 k-points, spin-polarised): 15 s on 16 vCPUs (AMD EPYC).", "Together these used 15 vCPU-minutes."]}}